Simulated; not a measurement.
{"formula": "CeAgO(AsO4)", "space_group": "C2/c", "property": "band gap", "method": {"name": "HSE06, without phonons or spin–orbit coupling, but for the values that name the coupling", "program": "dft", "known_error": "In our three tests on gaps that end in an empty f level, HSE06 without spin–orbit coupling lay 0 to 1.1 eV above the measured optical gap."}, "notes": ["HSE06's band edges were sought on its k-mesh, at points where the ground state's bands lie at or near their edges, and where its own levels pointed to a narrower gap. So a place that symmetry doesn't fix is usually taken from those bands, and is only rough.", "The change that spin–orbit coupling makes to the gap is from HSE06 made self-consistent with it.", "Coordinates of k are in the reciprocal axes of the conventional cell."], "structure": {"cell": {"a": 7.648, "b": 9.182, "c": 8.028, "beta": 115.27}, "sites": [["Ag", "4e", 0, 0.3217, 0.25], ["Ce", "4a", 0, 0, 0], ["As", "4e", 0, 0.6628, 0.25], ["O", "4e", 0, 0.0807, 0.25], ["O", "8f", 0.08, 0.2314, 0.6253], ["O", "8f", 0.1742, 0.4511, 0.8912]], "relaxed_in": "r²SCAN", "starting_structure": "a calculated one from the Alexandria database"}, "values": {"band_gap_eV": 3.27, "gap_type": "indirect", "valence_top_at": "near k = (0.67, 0, −0.67)", "conduction_bottom_at": "Γ", "least_direct_gap_eV": 3.35, "least_direct_gap_at": "near k = (0.67, 0, −0.67)", "band_gap_with_spin_orbit_eV": 3.12, "least_direct_gap_with_spin_orbit_eV": 3.19}, "ground_state": {"method": "r²SCAN", "program": "dft", "energy_above_hull_meV_per_atom": 35, "band_gap_eV": 1.64, "magnetic_order": "none"}, "run_times": {"this_property": ["HSE06 single point with band energies, 2 runs (16 atoms): 52 s (24 k-points, bands at 3 k-points) and 75 s (45 k-points, bands at 5 k-points) on 16 vCPUs (AMD EPYC).", "r²SCAN+SOC single point with band energies (16 atoms, 30 k-points, with a search for the band edges over many further k-points): 29 s on 16 vCPUs (Intel Xeon).", "HSE06+SOC single point with band energies (16 atoms, 24 k-points, bands at 1 k-point): 6.7 min on 32 vCPUs (Intel Xeon).", "Together these used 4.3 vCPU-hours."]}}